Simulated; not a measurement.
{"formula": "SiH3I", "space_group": "P2_1/c", "property": "band gap", "method": {"name": "HSE06, without phonons or spin–orbit coupling, but for the values that name the coupling", "program": "dft", "known_error": "In our tests on crystals of molecules or rare-gas atoms, HSE06's gap was 2 to 4.6 eV narrower than our G₀W₀'s and 3.8 narrower than one measured band gap, though 0.3 above one edge of absorption."}, "notes": ["HSE06's band edges were sought on its k-mesh, at points where the ground state's bands lie at or near their edges, and where its own levels pointed to a narrower gap. So a place that symmetry doesn't fix is usually taken from those bands, and is only rough.", "The change that spin–orbit coupling makes to the gap is from HSE06 made self-consistent with it.", "Coordinates of k are in the reciprocal axes of the conventional cell."], "structure": {"cell": {"a": 4.474, "b": 8.256, "c": 10.521, "beta": 102.49}, "sites": [["Si", "4e", 0.0598, 0.0721, 0.2932], ["H", "4e", 0.0869, 0.0375, 0.6275], ["H", "4e", 0.1669, 0.6673, 0.3003], ["H", "4e", 0.2785, 0.5138, 0.7301], ["I", "4e", 0.3659, 0.2292, 0.9435]], "relaxed_in": "r²SCAN+rVV10", "starting_structure": "a measured one from the Crystallography Open Database"}, "values": {"band_gap_eV": 5.1, "gap_type": "indirect", "valence_top_at": "near k = (0.19, 0.25, −0.37)", "conduction_bottom_at": "near k = (0.5, 0.42, 0)", "least_direct_gap_eV": 5.27, "least_direct_gap_at": "near k = (0.22, 0, −0.44)", "band_gap_with_spin_orbit_eV": 4.86, "least_direct_gap_with_spin_orbit_eV": 5.06}, "ground_state": {"method": "r²SCAN+rVV10", "program": "dft", "energy_above_hull_meV_per_atom": 0, "band_gap_eV": 4.43, "band_gap_with_spin_orbit_eV": 4.22, "magnetic_order": "none"}, "run_times": {"this_property": ["HSE06 single point with band energies, 2 runs (20 atoms): 15 s (12 k-points, bands at 5 k-points) and 16 s (20 k-points, bands at 11 k-points) on 16 vCPUs (AMD EPYC).", "HSE06+SOC single point with band energies (20 atoms, 12 k-points, bands at 5 k-points): 97 s on 16 vCPUs (AMD EPYC).", "Together these used 34 vCPU-minutes."]}}